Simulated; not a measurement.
{"formula": "LaMnGe3", "space_group": "P6_3/mmc", "property": "relaxed structure and formation energy", "method": {"name": "r²SCAN", "program": "dft", "known_error": "On magnetic metals in our tests, it missed measured formation enthalpies by 0.08 eV per atom and volumes by 2% on average. Its competing phases and elements may have used any of our builds. Put on one zero, their energies agreed within 0.13 meV per atom in nine of ten, but about one magnetic run in fifty ended in another state."}, "notes": ["A learned potential took the relaxation's first steps, and DFT finished it. No distortion of lower symmetry was looked for, except any that an order of spins or orbitals brings, so the crystal may be unstable against one.", "The hull is built from a list of measured and predicted phases of these elements, in the same method. Most of those were relaxed by a learned potential and then loosely by DFT, which in a few left the potential's cell as it was.", "In our tests the cohesive energies of 22 transition metals missed by 0.4 eV per atom on average, and a compound carries its elements' errors in proportion.", "The states at the Fermi level are averaged over about 0.1 eV.", "The formation energy is relative to double hcp La, antiferromagnetic δ-Mn (lower in r²SCAN than its usual form) and diamond Ge.", "r²SCAN can give a metal moments that are too large, or that the real one lacks, and can choose the wrong order."], "caution": "Some of these results are doubtful; see the notes after them.", "values": {"formation_energy_eV_per_atom": -0.506, "energy_above_hull_meV_per_atom": 50, "cohesive_energy_eV_per_atom": 4.27, "band_gap_eV": 0.0, "states_at_fermi_level_per_eV_per_atom": 0.42, "unenhanced_sommerfeld_coefficient_mJ_per_K2_per_mol_of_atoms": 1.0, "density_g_per_cm3": 6.8, "volume_Å3_per_atom": 20.1, "magnetic_order": "ferromagnetic", "kind_of_order_is_decided_in_this_method": true, "net_moment_μB_per_formula_unit": 3.12, "dimensions_of_bonding": 3, "is_polar": false, "nearest_neighbours_Å": {"Ge–Ge": 2.57, "Mn–Ge": 2.59, "La–Ge": 3.13}, "neighbours": {"La": "12 Ge (6 at 3.13 and 6 at 3.33 Å) [distorted anticuboctahedron]", "Mn": "6 Ge at 2.59 Å and 2 Mn at 2.98 Å", "Ge": "2 Ge at 2.57 Å, 2 Mn at 2.59 Å and 4 La (2 at 3.13 and 2 at 3.33 Å)"}, "shortest_distances_of_other_pairs_Å": {"La–Mn": 3.9}, "lowest_mixture_of_other_formulas": [{"formula": "LaMn2Ge2", "space_group": "I4/mmm", "share_of_atoms": 0.5, "formation_energy_eV_per_atom": -0.653, "structure_is_from": "the Materials Project"}, {"formula": "La6Ge11", "space_group": "P2_1/c", "share_of_atoms": 0.283, "formation_energy_eV_per_atom": -0.808, "structure_is_from": "the Materials Project"}, {"formula": "Ge", "share_of_atoms": 0.217}], "energy_above_that_mixture_meV_per_atom": 50}, "structure": {"cell": {"a": 6.235, "c": 5.969}, "sites": [["La", "2c", "1/3", "2/3", 0.25], ["Mn", "2a", 0, 0, 0], ["Ge", "6h", 0.8041, 0.6082, 0.25]], "relaxed_in": "r²SCAN", "before_relaxation": {"source": "a calculated one from the Alexandria database", "space_group": "P6_3/mmc", "cell": {"a": 6.132, "c": 5.717}, "sites": [["La", "2c", "1/3", "2/3", 0.25], ["Mn", "2a", 0, 0, 0], ["Ge", "6h", 0.8113, 0.6226, 0.25]]}}, "notes_on_the_results": {"notes": ["Learned potentials relaxed some other structures of this formula and put them higher, and DFT didn't calculate them, so one may still be lower. The nearest is in space group I4mm, and is estimated to lie about 55 meV per atom higher.", "The relaxed crystal is itself among the listed phases, one built by analogy with a form of LaCrGe₃."]}, "run_times": {"relaxation_and_ground_state": ["The learned potential PET-OMat, first guess at the structure, which DFT may not use (10 atoms): 11 s on 4 vCPUs (AMD EPYC).", "r²SCAN single point, 4 runs (10 atoms, spin-polarised): from 12 s (4×4×4 k-mesh) to 26 s (288 k-points, light settings) on 4 vCPUs (Intel Xeon), summing to 73 s.", "r²SCAN single point, 9 runs (spin-polarised): from 7 s (20 atoms, 108 k-points, light settings) to 2.3 min (40 atoms, 112 k-points) on 16 vCPUs, summing to 4.3 min.", "r²SCAN relaxation, 5 runs (spin-polarised): from 11 s (10 atoms, 252 k-points, 6 steps) to 63 s (40 atoms, 50 k-points, 5 steps) on 16 vCPUs, summing to 3.2 min.", "r²SCAN single point with band energies (10 atoms, 576 k-points, bands at 120 k-points, spin-polarised): 34 s on 16 vCPUs (Intel Xeon).", "Together these used 2.2 vCPU-hours."]}}